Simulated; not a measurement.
{"formula": "BiMg2FeO6", "space_group": "R3", "property": "dielectric response", "method": {"name": "r²SCAN+U (U = 2.5 eV on Fe) finite displacements for the vibrations and the Born charges, by forces and Berry phases, and HSE06 perturbation theory for the electronic permittivity, at 0 K, in its magnetic order and averaged over that order's domains", "program": "dft", "known_error": "In our tests of this method on magnetic insulators in which HSE06 gave a value, most of them with a U, the electronic permittivity was typically 5% from the measured one (12 crystals, whose mean errors reached 10%), and the static one typically 7% (15, many measured at room temperature, whose mean errors reached 21%)."}, "notes": ["r²SCAN can greatly overstate the polar distortion of a salt of Pb or Bi, and the frequencies and the static permittivity may then be well off.", "The indices and the reflectance, at normal incidence, hold well below the gap and above the vibrations, and the polarisability is by Clausius and Mossotti's relation. A single permittivity is a mean over directions, and the single index and the reflectance follow from the mean electronic permittivity. The principal indices are listed lowest first, and the birefringence is their spread.", "Tensors have x along a and y in the plane of a and b, and a Born tensor is that of the atom at its site's listed position, with a row for each direction of the field. An element's sites are numbered in the structure's order.", "The listed frequencies are harmonic, at Γ and transverse, with each degenerate set given once. Stability away from Γ wasn't calculated.", "The static permittivity is for a cell that keeps its shape, so it leaves out any part from a piezoelectric strain.", "The values leave out spin–orbit coupling.", "The remaining notes are on the crystal's structure and ground state.", "In our tests on oxides, the gap in r²SCAN with a U missed measured ones by 0.5 eV on average, and was about as often too wide as too narrow.", "r²SCAN+U can choose the wrong magnetic order, or give one to a crystal that really has none."], "caution": "Some of these results are doubtful; see the notes after them.", "values": {"static_permittivity": 14.7, "electronic_permittivity": 4.77, "ionic_permittivity": 9.89, "refractive_index": 2.18, "principal_refractive_indices": [2.181, 2.184, 2.184], "birefringence": 0.003, "reflectance_below_the_gap": 0.138, "electronic_polarisability_Å3_per_formula_unit": 14.8, "static_permittivity_tensor": [[13.7, 0, 0], [0, 13.7, 0], [0, 0, 16.6]], "electronic_permittivity_tensor": [[4.77, 0, 0], [0, 4.77, 0], [0, 0, 4.76]], "born_charges_e": [{"site": "Bi", "mean": 4.89, "tensor": [[4.83, -0.9, 0], [0.9, 4.83, 0], [0, 0, 5.01]]}, {"site": "Mg1", "mean": 2.1, "tensor": [[2.11, -0.38, 0], [0.38, 2.11, 0], [0, 0, 2.1]]}, {"site": "Mg2", "mean": 2.06, "tensor": [[2.18, 0.25, 0], [-0.25, 2.18, 0], [0, 0, 1.8]]}, {"site": "Fe", "mean": 3.99, "tensor": [[3.95, 0.93, 0], [-0.93, 3.95, 0], [0, 0, 4.07]]}, {"site": "O1", "mean": -2.2, "tensor": [[-2.47, 0.36, -0.72], [0.31, -1.97, 0.23], [-0.82, 0.17, -2.15]]}, {"site": "O2", "mean": -2.15, "tensor": [[-2.16, -0.17, 0.55], [-0.19, -2.12, 0.21], [0.7, 0.14, -2.17]]}], "infrared_active_frequencies_cm-1": [186, 209, 238, 272, 281, 309, 310, 355, 364, 397, 416, 447, 452, 497, 503, 525, 595, 623], "permittivity_that_each_adds": [0.05, 0.69, 2.12, 1.24, 0.53, 1.04, 0.1, 0.71, 0.0, 0.01, 0.67, 1.76, 0.34, 0.1, 0.09, 0.31, 0.11, 0.0], "other_optical_frequencies_cm-1": [], "highest_polar_longitudinal_frequency_cm-1": 667}, "structure": {"cell": {"a": 5.235, "c": 14.054}, "sites": [["Bi", "3a", 0, 0, 0], ["Mg", "3a", 0, 0, 0.2082], ["Mg", "3a", 0, 0, 0.7088], ["Fe", "3a", 0, 0, 0.4973], ["O", "9b", 0.0091, 0.6986, 0.1042], ["O", "9b", 0.0391, 0.3707, 0.2687]], "relaxed_in": "r²SCAN+U (U = 2.5 eV on Fe)", "starting_structure": "a calculated one from the Alexandria database"}, "ground_state": {"method": "r²SCAN+U", "program": "dft", "energy_above_hull_meV_per_atom": 21, "magnetic_order": "antiferromagnetic"}, "notes_on_the_results": {"notes": ["Perturbation theory here doesn't take r²SCAN with spin, so the electronic permittivity is HSE06's, on the same structure. The field's k-mesh was a little too coarse. So HSE06's response is corrected by half of the change that PBEsol+U shows from that mesh to a converged one, since HSE06's electronic permittivity changed by about that share in our tests. Uncorrected, the mean electronic permittivity is 4.70.", "Of the 9.89 that the ions add to the mean permittivity, 2.12 comes from the vibration at 238 cm⁻¹ (kinetic energy 45% Fe, 39% O and 12% Mg), 1.76 from that at 447 cm⁻¹ (81% O and 15% Mg) and 1.24 from that at 272 cm⁻¹ (67% O, 17% Fe and 13% Mg). The lowest vibration that adds 0.1 or more is at 209 cm⁻¹ (40% Fe, 35% Bi, 15% O and 10% Mg), and adds 0.69. The polar vibrations' mean frequency, weighted by what each adds and taken over inverse squares, is 298 cm⁻¹.", "The lowest optical vibration's kinetic energy is 33% Bi, 30% Mg, 26% Fe and 11% O, and the highest one's 99% O.", "For comparison, the crystal was relaxed again and calculated wholly in PBEsol, with a U of 3.5 eV on Fe. Its volume there is 0.4% larger. Its gap on the k-mesh is then 1.09 eV. That gives a mean electronic permittivity of 6.25 and a static one of 16.9, with the lowest vibration at 178 cm⁻¹. That relaxation, and any run in PBEsol with phonons or Berry phases, count in this record's times, but not in its values."]}, "run_times": {"this_property": ["r²SCAN+U finite-difference Γ-point phonons with their ground state (20 atoms, 72 k-points, spin-polarised): 11 min on 16 vCPUs (Intel Xeon).", "r²SCAN+U single point with Berry-phase polarisation, 61 runs (20 atoms, 144 k-points, spin-polarised): 17 to 72 s each on 16 vCPUs, summing to 41 min.", "HSE06 single point (20 atoms, 24 k-points, spin-polarised): 58 s on 16 vCPUs (AMD EPYC).", "HSE06 DFPT permittivity and Born charges with their ground state (20 atoms, 24 k-points, spin-polarised): 20 min on 32 vCPUs (AMD EPYC).", "PBEsol+U single point, 2 runs (20 atoms, spin-polarised): 20 s (48 k-points) and 64 s (168 k-points) on 4 vCPUs (Intel Xeon 6975P-C).", "PBEsol+U single point with band energies, 2 runs (20 atoms, 168 k-points, spin-polarised): 2.0 min (bands at 29 k-points) and 2.5 min (bands at 154 k-points) on 4 vCPUs (Intel Xeon).", "PBEsol+U DFPT permittivity and Born charges with their ground state (20 atoms, 24 k-points, spin-polarised): 3.0 min on 16 vCPUs (AMD EPYC).", "PBEsol+U DFPT permittivity and Born charges with their ground state (20 atoms, 96 k-points, 384-point k-mesh for the field's response in a reduced basis, spin-polarised): 3.6 min on one H100 GPU.", "PBEsol+U relaxation (20 atoms, 48 k-points, spin-polarised, 6 steps): 17 s on 16 vCPUs (AMD EPYC).", "PBEsol+U single point (20 atoms, 168 k-points, spin-polarised): 33 s on 16 vCPUs (AMD EPYC).", "PBEsol+U single point with band energies, 2 runs (20 atoms, 168 k-points, spin-polarised): 31 s (bands at 29 k-points) and 49 s (bands at 154 k-points) on 16 vCPUs (AMD EPYC).", "PBEsol+U DFPT Γ-point phonons, permittivity and Born charges with their ground state (20 atoms, 96 k-points, further k-points of its own for the field's response, spin-polarised): 8.5 min on 16 vCPUs (Intel Xeon).", "Together these used 29 vCPU-hours and 3.6 min of an H100."]}}